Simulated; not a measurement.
{"formula": "AuIn8Sn2", "space_group": "C2/m", "property": "Bader charges", "method": {"name": "r²SCAN, with Bader's analysis of the density", "program": "our DFT code", "known_error": "In our tests on over 100 crystals, our DFT code's and VASP's mean charges of an element differed by 0.01 e in the median, and by about 0.3 e at most, in perchlorates, where our DFT code's match a calculation with all the electrons."}, "notes": ["Sites are numbered by element in the order of the structure's list, and are given only where an element's atoms differ by 0.05 e or more.", "A Bader charge is not an oxidation state: in a salt it's usually smaller, and in an alloy it also counts how the atoms share the space.", "Our own script averages the atoms' charges, and gives any maximum of the density on a bond between two like atoms of a non-metal or metalloid to those atoms.", "Electrons between the atoms, as in an electride, count as an atom's unless the density has a maximum there.", "The values leave out spin–orbit coupling.", "The remaining notes are on the crystal's structure and ground state.", "r²SCAN puts grey tin, the reference for Sn, about 0.1 eV per atom too far below white tin, the metal (against the real difference in Mehl et al., arXiv:2010.07168). So a metal's formation energy can be about 0.1 eV too high for each Sn atom, as our fit to measured intermetallics also finds, with a wide scatter. That changes its energy above the hull only where elemental Sn is a competing phase."], "values": {"mean_charges_e": {"Au": -0.92, "In": 0.17, "Sn": -0.23}, "charges_of_unlike_sites_e": {"In1": 0.15, "In2": 0.21, "In3": 0.07, "In4": 0.27}, "mean_basin_volumes_Å3": {"Au": 26.7, "In": 25.7, "Sn": 29.5}}, "structure": {"cell": {"a": 17.361, "b": 5.166, "c": 6.716, "beta": 104.67}, "sites": [["Au", "2a", 0, 0, 0], ["In", "4i", 0.1137, 0, 0.7655], ["In", "4i", 0.1565, 0, 0.2863], ["In", "4i", 0.2969, 0, 0.9378], ["In", "4i", 0.5038, 0, 0.7712], ["Sn", "4i", 0.3462, 0, 0.4509]], "relaxed_in": "r²SCAN", "starting_structure": "a calculated one from the Alexandria database"}, "ground_state": {"method": "r²SCAN", "program": "our DFT code", "energy_above_hull_meV_per_atom": 81, "magnetic_order": "none"}, "run_times": {"this_property": ["Our DFT code, r²SCAN single point with Bader charges (11 atoms, 360 k-points): 17 s on 16 vCPUs (AMD EPYC)."]}}